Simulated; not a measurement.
{"formula": "CsSbPo2", "space_group": "P2_1/c", "property": "point defect", "of": {"defect": "Ba on Cs's site"}, "method": {"name": "r²SCAN+rVV10 supercell at one k-point, searched from several starting structures in PBEsol, corrected for its size, and set against HSE06's band edges", "program": "VASP 6.6.1, with our DFT code for the band edges and the permittivity, and pydefect 0.10.1 for the correction", "known_error": "Twenty donors' levels were 0.15 eV from measured ones on average, but the seven deeper than 0.1 eV were 0.4 off and the worst 1.4; formation energies were 0.5 eV off for Schottky and Frenkel pairs, nearly all in halides, and a like calculation of neutral oxygen vacancies was 0.8 eV off."}, "notes": ["Charges from +1 to −1 were calculated, in a supercell of 48 atoms whose images lie 11.1 Å apart. There, at one mean-value k-point, away from Γ, VASP relaxed twelve defect structures with PBEsol, and then, with r²SCAN+rVV10, the best at each charge that the defect held. A relaxation stops, often at its first step in the second functional, once it is predicted to gain under 4 meV more in the first or 8 meV in the second, and that gain is counted. One that runs out of steps may have up to 50 meV left. The size correction (after Kumagai and Oba) uses a static permittivity of 10 to 34 by axis.", "Only the nearest neighbours are listed, so longer bonds may be left out.", "The remaining notes are on the crystal's structure and ground state.", "Rough estimates, from structures that learned potentials relaxed, put some other structures of this formula higher, and DFT didn't calculate them.", "Nearly all the compounds of Po from which the hull is built are copies of like elements' compounds, so a missing competing phase is likelier than usual.", "The ground state's band edges weren't searched for again with spin–orbit coupling, so its gap with that may be too wide. The ground state's two gaps alone don't show whether spin–orbit coupling has inverted the bands.", "Without spin–orbit coupling, the gap in r²SCAN+rVV10 of a compound of Pb, Bi or Po can be far wider than the real one, as it is in PbTe and Bi₂Te₃.", "With spin–orbit coupling a gap in r²SCAN+rVV10 is usually too narrow, unless the bands are inverted, so it needn't be nearer the real one than the gap without."], "values": {"host_band_gap_eV": 0.75, "stable_charges": [1, 0], "transition_levels": [{"charges": "+1/0", "above_valence_band_eV": 0.74, "below_conduction_band_eV": 0.01, "kind": "shallow donor"}], "formation_energy_with_fermi_level_at_valence_band_top_eV": {"+1": -0.06, "0": 0.68, "-1": 1.77}, "formation_energy_with_fermi_level_in_mid_gap_eV": 0.32, "growth_for_these_energies": {"favours_the_defect": "most", "chemical_potentials_from_elements_at_0_K_eV": {"Ba": -3.67, "Cs": -1.96}, "in_equilibrium_with": ["the phases into which the crystal would decompose, in its place", "elemental Sb", "solid Cs₂Po₃ (structure by analogy)", "solid Cs₂Po₅ (structure by analogy)", "solid BaSbPo₃ (structure by analogy)"]}}, "structure": {"cell": {"a": 7.769, "b": 11.117, "c": 8.245, "beta": 103.47}, "sites": [["Cs", "4e", 0.1905, 0.0479, 0.2784], ["Sb", "4e", 0.4099, 0.6716, 0.3715], ["Po", "4e", 0.1449, 0.7564, 0.5354], ["Po", "4e", 0.3229, 0.0782, 0.7883]], "relaxed_in": "r²SCAN+rVV10", "starting_structure": "a guess, made by putting other elements into another crystal's structure, with its cell estimated from like compounds, by learned potentials and a fit to DFT's volumes"}, "ground_state": {"method": "r²SCAN+rVV10", "program": "our DFT code", "energy_above_hull_meV_per_atom": 20, "magnetic_order": "none"}, "notes_on_the_results": {"notes": ["Aligned by the mean electrostatic potential, HSE06's valence-band top lies 0.17 eV below r²SCAN+rVV10's, and its conduction-band bottom 0.10 eV above r²SCAN+rVV10's, whose gap is 0.48 eV with the supercell's settings. These values leave out spin–orbit coupling, which narrows the ground state's gap by 0.19 eV. Unless it is said below, a deep level stays put while those edges move, so its depth changes by that edge's shift.", "The level (+1/0) is shallow: no deeper state of its electron was found by a search that began in PBEsol, and a hydrogen-like model with a calculated band mass of 0.21 free-electron masses binds it by under 0.01 eV. No negative state was found to be stable in the gap (though the crossing (+1/−1) lies only 0.17 eV inside the conduction band).", "At a charge of +1, it has 9 Po at 3.68 to 4.22 Å, 4 Sb at 4.15 to 4.52 Å and 1 Cs at 4.90 Å, where Cs had 5 Sb at 3.85 to 4.85 Å, 9 Po at 3.91 to 4.41 Å and 1 Cs at 4.96 Å (of which 1 Sb is now 5.14 Å away), and lies 0.4 Å off the site, and 2 Po atoms have moved 1.4 Å off their sites.", "At a charge of −1 it or the atoms near it can rearrange, but the best such structure that was found misses being stable by 0.34 eV where it comes nearest: it has 9 Po at 3.65 to 4.27 Å, 5 Sb at 4.07 to 5.04 Å and 1 Cs at 4.91 Å, where Cs had 5 Sb at 3.85 to 4.85 Å, 9 Po at 3.91 to 4.41 Å and 1 Cs at 4.96 Å, and lies 0.4 Å off the site, and 2 Po atoms have moved 0.9 to 1.0 Å towards the defect's site.", "These energies put the crystal 20 meV per atom above its competing phases of other formulas, which is within the functional's error, so it is taken as level with them, which narrows the chemical potentials' range or fixes them.", "With the Fermi level less than 0.06 eV above the valence-band top its energy is below zero, so it would form until it had pushed the Fermi level back."]}, "run_times": {"this_property": ["Our DFT code, r²SCAN single point (16 atoms, 12 k-points): 47 s on 4 vCPUs (Intel Xeon).", "Our DFT code, r²SCAN single point (16 atoms, 60 k-points): 35 s on 16 vCPUs (Intel Xeon).", "Our DFT code, r²SCAN single point with band energies, 3 runs (16 atoms, 45 k-points): from 19 s (bands at 4 k-points) to 62 s (bands at 100 k-points) on 16 vCPUs (Intel Xeon), summing to 2.1 min.", "Our DFT code, HSE06 single point with band energies (16 atoms, 20 k-points, bands at 5 k-points): 4.0 min on 32 vCPUs (AMD EPYC).", "Our DFT code, r²SCAN DFPT Γ-point phonons, permittivity and Born charges with their ground state (16 atoms, 60 k-points): 2.4 h on 16 vCPUs (Intel Xeon).", "pydefect, finite-size charge corrections, 18 runs: 2 to 3 s each on 4 vCPUs (AMD EPYC), summing to 46 s.", "Its runs, timed or not, include those on the perfect crystal, and any on an element, but not those behind its hull of competing phases."]}}